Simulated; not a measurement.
{"material": "amorphous In₇₄Ga₂₆ oxide", "nominal_atomic_percent": {"Ga": 10.4, "In": 29.6, "O": 60.0}, "how_its_cells_were_made": "The learned potential PET-MAD-S 1.6 cooled 6 melts of about 100 atoms (starting temperature 3300 to 4000 K) at 73 to 240 K/ps, with its pressure corrected to DFT's, to 45% of their starting temperature, and then to 300 K in a few ps. VASP, in r²SCAN+rVV10 without spin, then relaxed each glass's atoms and volume at 0 K. Springs kept the hot anions from pairing. So fast a quench leaves more disorder than a real glass has, and the composition may really crystallise or unmix.", "cells": 6, "density": {"method": "The volume that VASP's r²SCAN+rVV10 gave after the learned potential's quench.", "known_error": "It was 4% from the measured density (root mean square) in 45 oxide glasses and dense films.", "g_per_cm3": 6.47}, "thermal_conductivity": {"method": "Calculated by the harmonic theory of Allen and Feldman, in r²SCAN+rVV10 without spin, by our plane-wave PAW DFT code. That relaxed each cell's atoms again at its volume, to 0.003 eV/Å, and found its force constants by perturbation theory, at 500 eV and Γ. They were interpolated to 4×4×4 wavevectors, with the long-ranged forces of the Born charges. A mode's diffusivity sums its couplings to the others by the heat flux, and we gave that sum's delta function a Gaussian's standard deviation of 0.96 to 1 meV, which is four spacings of the lower half of the modes. The modes have Bose–Einstein statistics, and the structure is frozen at every temperature. Anharmonicity, the long free paths of sound waves, any electrons' heat and a film's interfaces are left out.", "known_error": "It usually reads low, and it failed its check on films. For about 55 bulk oxide glasses at room temperature, it gave a median 0.8 of the measured value, and 0.65 to 1.1 for eight in ten. About a quarter of those were measured as diffusivities, which we multiplied by our own heat capacities. For 19 oxide and nitride films the median was 0.8 too, but that range was 0.5 to 1.6, and it predicted the changes between one laboratory's films no better than assuming none. In–Zn and In–Ga–Zn oxides read 0.45 to 0.75, and no oxide of Hf or Zr could be checked. Other temperatures are nearly unchecked, and the cold values can be much lower still, as Si₃N₄'s was at 100 K.", "numerical_tests": "In tests on three to fourteen oxide cells each, other k-points, a higher cutoff or HSE06 moved the value at 300 K by under 2%. Twice the atoms moved Al₂O₃'s by 2%, and SiO₂'s by −1 ± 8%. VASP's force constants, with our own sum, agreed within 3% in two cells.", "cautions": ["Some of these results are doubtful; see the notes after them."], "at_300_k_w_per_m_k": 0.794, "its_standard_error_over_the_cells": 0.02, "by_cell_at_300_k_w_per_m_k": {"1": 0.788, "2": 0.732, "3": 0.74, "4": 0.849, "5": 0.85, "6": 0.808}, "thermal_diffusivity_at_300_k_mm2_per_s": 0.32, "by_temperature_w_per_m_k": {"100 K": 0.448, "150 K": 0.588, "200 K": 0.684, "250 K": 0.749, "300 K": 0.794, "400 K": 0.849, "500 K": 0.878, "600 K": 0.896}, "notes_on_the_results": {"cautions": ["In cell 5, the Bragg reflections are near or over our limit for a glass, so there may be some crystalline order."]}}, "minimum_thermal_conductivity": {"method": "Cahill and Pohl's formula, for comparison, with the speeds of sound from Voigt's averages of VASP's r²SCAN+rVV10 elastic constants. For those a learned potential proposed how the ions follow a strain.", "known_error": "For about 75 oxides and nitrides, the value at 300 K was a median 1.0 times the measured one, and 0.7 to 1.6 for eight in ten. Such cells' Young's moduli average about a fifth under the measured ones, so the speeds are probably a tenth low.", "longitudinal_and_transverse_speeds_km_per_s": [4.9, 2.53], "at_300_k_w_per_m_k": 0.9, "at_high_temperature_w_per_m_k": 1.0}, "thermodynamics": {"method": "Our harmonic sums over the same r²SCAN+rVV10 modes of our DFT code, at constant volume.", "known_error": "They weren't checked against measurements. They leave out anharmonicity, expansion, the glass transition and the configurational entropy.", "heat_capacity_j_per_g_k": {"100 K": 0.173, "150 K": 0.25, "200 K": 0.31, "250 K": 0.353, "300 K": 0.384, "400 K": 0.423, "500 K": 0.444, "600 K": 0.457}, "vibrational_entropy_at_300_k_j_per_k_and_mole_of_atoms": 21.8, "zero_point_energy_mev_per_atom": 62.5}, "vibrations": {"method": "Our sums over the same harmonic r²SCAN+rVV10 modes and Allen–Feldman diffusivities of our DFT code, with the cells pooled. A participation ratio is 1 where all atoms share a mode's energy equally.", "known_error": "They weren't checked against measurements. In four cells of various glasses, VASP's wavenumbers agreed within about 5 cm⁻¹ (root mean square). So small a cell describes the lowest band poorly, and overstates a localised mode's participation ratio.", "columns": ["per cent of the modes", "their mean diffusivity in mm²/s", "per cent of the conductivity at 300 K", "their mean participation ratio at Γ", "per cent of the infrared intensity at Γ, by the Born charges of every cell"], "by_wavenumber_per_cm": {"0 to 50": [1.9, 0.845, 6.2, 0.2, 0.2], "50 to 100": [9.3, 0.482, 17.6, 0.28, 1.3], "100 to 150": [12.1, 0.414, 19.4, 0.32, 2.2], "150 to 200": [10.0, 0.378, 14.3, 0.37, 4.8], "200 to 250": [8.9, 0.277, 8.9, 0.38, 5.3], "250 to 300": [7.4, 0.207, 5.3, 0.34, 7.9], "300 to 350": [6.3, 0.213, 4.4, 0.28, 8.5], "350 to 400": [6.4, 0.247, 4.8, 0.26, 15.6], "400 to 450": [6.1, 0.278, 4.9, 0.25, 16.9], "450 to 500": [6.6, 0.271, 4.7, 0.27, 12.1], "500 to 550": [6.2, 0.238, 3.6, 0.25, 8.5], "550 to 600": [5.8, 0.223, 2.8, 0.23, 6.4], "600 to 650": [5.3, 0.171, 1.8, 0.18, 4.8], "650 to 700": [4.5, 0.111, 0.9, 0.12, 3.1], "700 to 750": [2.4, 0.072, 0.3, 0.07, 1.5], "750 to 800": [0.8, 0.014, 0.0, 0.02, 0.7], "800 to 850": [0.2, 0.004, 0.0, 0.02, 0.2]}}, "dielectric_response": {"method": "Perturbation theory in r²SCAN+rVV10 by our DFT code, on a shifted 2×2×2 mesh, with the ions' part from the harmonic modes at Γ. One soft mode can dominate that part in a cell, so these are medians over every cell.", "known_error": "These weren't themselves checked against measurements. In 356 oxide cells both constants were a median 2% above those of a method in VASP, whose static constant erred by about 25% against measured oxides. That one was 1.6 to 1.8 times too high for five of nine films with much La or Zr, and only 0.4 to 0.6 of the four highest measured constants, those of Nb₂O₅, SrTa₂O₆, LaLuO₃ and a bismuth borate.", "electronic_dielectric_constant": 4.29, "static_dielectric_constant": 16.3, "mean_born_charges_e": {"Ga": 2.94, "In": 3.25, "O": -2.12}}, "notes_on_the_results": {"remarks": ["2 of the 6 melts showed Bragg peaks at first, and ended amorphous only when cooled again, faster."]}, "run_times": ["r²SCAN+rVV10 relaxation, perturbation theory with a field and Allen–Feldman sums in our DFT code, 6 runs (100 atoms): 643 to 754 s each on 16 vCPUs (AMD EPYC)."]}